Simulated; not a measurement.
{"formula": "Tl2U3MoO12", "space_group": "C2/m", "property": "band gap", "method": {"name": "HSE06, without phonons or spin–orbit coupling", "program": "dft", "known_error": "In our one test on a magnet of a 4d or 5d metal HSE06's gap was about 2 eV wider than the measured one, and in 44 magnetic insulators of 3d metals it missed by 0.7 eV on average."}, "notes": ["The least direct gap is taken within one spin.", "Spin–orbit coupling, which is left out, may narrow this gap, as it does those of UO₃'s forms by 0.4 to 1.0 eV (Wei et al., 2025).", "Without it, HSE06's gaps for four of those are 0.3 to 1.3 eV wider than the measured ones.", "An atomic sphere holds only a third to three quarters of a 4d or 5d ion's spin.", "Coordinates of k are in the reciprocal axes of the conventional cell.", "The remaining notes are on the crystal's structure and ground state.", "The gap in r²SCAN+U may be too narrow, but a U on Mo or W can also open a gap in a crystal that is really a metal.", "r²SCAN+U can choose the wrong magnetic order, or give one to a crystal that really has none.", "With a U, an order of the d orbitals can distort a crystal far more than it really does."], "caution": "Some of these results are doubtful; see the notes after them.", "structure": {"cell": {"a": 12.995, "b": 7.946, "c": 7.641, "beta": 122.46}, "sites": [["Tl", "4i", 0.3137, 0, 0.9677], ["U", "2a", 0, 0, 0], ["U", "4f", 0.25, 0.25, 0.5], ["Mo", "2c", 0, 0, 0.5], ["O", "4i", 0.0605, 0, 0.8132], ["O", "4i", 0.3153, 0, 0.574], ["O", "8j", 0.1262, 0.1741, 0.5693], ["O", "8j", 0.1306, 0.1912, 0.1858]], "relaxed_in": "r²SCAN+U (U = 1 eV on uranium and 2.7 eV on Mo)", "starting_structure": "a calculated one from the Alexandria database"}, "values": {"band_gap_eV": 1.14, "gap_type": "indirect", "valence_top_at": "Γ", "conduction_bottom_at": "zone-boundary point k = (1, 0, −0.5)", "least_direct_gap_eV": 1.33, "least_direct_gap_at": "zone-boundary point k = (1, 0, −0.5)", "band_gap_with_spin_orbit_eV": null, "sizes_of_the_largest_moments_within_atomic_spheres_μB": {"Mo": 1.01}}, "ground_state": {"method": "r²SCAN+U", "program": "dft", "energy_above_hull_meV_per_atom": 98, "band_gap_eV": 0.96, "band_gap_with_spin_orbit_eV": 0.81, "magnetic_order": "ferromagnetic"}, "notes_on_the_results": {"notes": ["Both edges belong to the majority spin.", "HSE06 can hold up moments and open a false gap in a compound of a 4d or 5d metal that is really a metal, as many ruthenates and molybdates are.", "HSE06 with spin–orbit coupling isn't set up here for magnets. The change that the coupling makes in r²SCAN+U would leave a gap of 0.98 eV, but what it does to this partly filled shell there needn't hold in HSE06.", "The remaining notes are on the crystal's structure and ground state.", "The crystal's relaxation began in space group R-3m with 18 atoms in the primitive cell, and didn't keep that symmetry."]}, "run_times": {"this_property": ["HSE06 single point with band energies, 2 runs (18 atoms, 3×3×3 k-mesh, bands at 6 k-points, spin-polarised): 5.1 to 5.2 min each on 16 vCPUs (Intel Xeon).", "PBEsol+U single point, 2 runs (18 atoms, 2×2×2 k-mesh, spin-polarised): 33 s each on 4 vCPUs (Intel Xeon).", "PBEsol+U search for the lowest filling of the orbitals (18 atoms, 2×2×2 k-mesh, spin-polarised, light settings): 5.8 min on 4 vCPUs (Intel Xeon).", "Together these used 3.2 vCPU-hours."]}}